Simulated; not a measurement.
{"formula": "Hg3RuO2F6", "space_group": "P-3m1", "property": "band gap", "method": {"name": "HSE06, without phonons or spin–orbit coupling", "program": "dft", "known_error": "In our one test on a magnet of a 4d or 5d metal HSE06's gap was about 2 eV wider than the measured one, and in 44 magnetic insulators of 3d metals it missed by 0.7 eV on average."}, "notes": ["Whether the gap is direct is judged in the zone of the magnetic cell, which is twice as large as the crystal's primitive cell and folds its bands.", "HSE06 with spin–orbit coupling isn't set up here for magnets.", "Spin–orbit coupling, which is left out, may change this gap.", "The remaining notes are on the crystal's structure and ground state.", "The ground state's two gaps alone don't show whether spin–orbit coupling has inverted the bands.", "The magnetic orders were compared without spin–orbit coupling, which is strong on Ru, and can change which is lowest.", "r²SCAN+rVV10 can choose the wrong magnetic order, or give one to a crystal that really has none."], "structure": {"cell": {"a": 6.85, "c": 4.919}, "sites": [["Hg", "3e", 0.5, 0, 0], ["Ru", "1b", 0, 0, 0.5], ["O", "2d", "1/3", "2/3", 0.1141], ["F", "6i", 0.136, 0.864, 0.7134]], "relaxed_in": "r²SCAN+rVV10", "starting_structure": "a calculated one, made by putting other elements into a structure from the Materials Project or the Crystallography Open Database and relaxing it with the learned potential PET-OMat"}, "values": {"band_gap_eV": 2.48, "gap_type": "direct", "least_direct_gap_eV": 2.48, "band_gap_with_spin_orbit_eV": null}, "ground_state": {"method": "r²SCAN+rVV10", "program": "dft", "energy_above_hull_meV_per_atom": 104, "band_gap_eV": 0.65, "band_gap_with_spin_orbit_eV": 0.08, "magnetic_order": "antiferromagnetic"}, "run_times": {"this_property": ["HSE06 single point with band energies (24 atoms, 18 k-points, bands at 2 k-points, spin-polarised): 48 s on 16 vCPUs (Intel Xeon)."]}}